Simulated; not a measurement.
{"formula": "Co2TiGe", "space_group": "Fm-3m", "property": "magnetic moments under pressure", "method": {"name": "r²SCAN, from cells of slightly less and more volume with the shape and atoms relaxed, at 0 K", "program": "dft", "known_error": "In our tests of r²SCAN on three strongly magnetic metals, the net moment's fall with pressure was within 12% of the measured one in two of them, but three times too small in YFe₂, and in 29 crystals whose d ln m/d ln V was 1 or more, another meta-GGA found no magnetic order in half, and typically differed by a factor of two in the rest."}, "notes": ["The remaining notes are on the crystal's structure and ground state.", "r²SCAN can give a metal moments that are too large, or that the real one lacks, and can choose the wrong order."], "values": {"log_moment_slope_with_log_volume": 1.39, "hydrostatic_bulk_modulus_GPa": 198}, "structure": {"cell": {"a": 5.804}, "sites": [["Co", "8c", 0.25, 0.25, 0.25], ["Ti", "4a", 0, 0, 0], ["Ge", "4b", 0.5, 0.5, 0.5]], "relaxed_in": "r²SCAN", "starting_structure": "a calculated one from the Materials Project"}, "ground_state": {"method": "r²SCAN", "program": "dft", "energy_above_hull_meV_per_atom": 0, "magnetic_order": "ferromagnetic"}, "notes_on_the_results": {"notes": ["With 2% less and more volume (steps of 0.02 in ln V), and the shape and atoms relaxed, in the same magnetic order, the pressure changes by +4.15 and −3.78 GPa, which is a bulk modulus of 198 GPa.", "The integral of the spin density's size, which is 0.72 μB per atom, changes by −2.69% when squeezed and by +2.86% when stretched, so d ln m/d ln V is 1.39. The net moment doesn't change."]}, "run_times": {"this_property": ["r²SCAN relaxation in a fixed cell, 3 runs (4 atoms, 16×16×16 k-mesh, spin-polarised, 1 step): 7 to 14 s each on 16 vCPUs, summing to 30 s."]}}